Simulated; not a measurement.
{"formula": "BaCd2Sb2", "space_group": "P-3m1", "property": "Bader charges", "method": {"name": "r²SCAN+rVV10, with Bader's analysis of the density", "program": "our DFT code", "known_error": "In our tests on over 100 crystals, our DFT code's and VASP's mean charges of an element differed by 0.01 e in the median, and by about 0.3 e at most, in perchlorates, where our DFT code's match a calculation with all the electrons."}, "notes": ["A Bader charge is not an oxidation state: in a salt it's usually smaller, and in an alloy it also counts how the atoms share the space.", "Our own script averages the atoms' charges, and gives any maximum of the density on a bond between two like atoms of a non-metal or metalloid to those atoms.", "The values leave out spin–orbit coupling.", "The remaining notes are on the crystal's structure and ground state.", "With spin–orbit coupling a gap in r²SCAN+rVV10 is usually too narrow, so it needn't be nearer the real one than the gap without."], "caution": "The crystal's structure or ground state is in some doubt; see the notes after the results.", "values": {"mean_charges_e": {"Ba": 1.31, "Cd": 0.34, "Sb": -1.0}, "mean_basin_volumes_Å3": {"Ba": 28.9, "Cd": 25.0, "Sb": 40.8}}, "structure": {"cell": {"a": 4.789, "c": 8.084}, "sites": [["Ba", "1a", 0, 0, 0], ["Cd", "2d", "1/3", "2/3", 0.3688], ["Sb", "2d", "1/3", "2/3", 0.7369]], "relaxed_in": "r²SCAN+rVV10", "starting_structure": "a calculated one from the Materials Project"}, "ground_state": {"method": "r²SCAN+rVV10", "program": "our DFT code", "energy_above_hull_meV_per_atom": 0, "magnetic_order": "none"}, "notes_on_the_results": {"notes": ["The remaining notes are on the crystal's structure and ground state.", "Learned potentials relaxed some other structures of this formula and put them higher, and DFT didn't calculate them, so one may still be lower.", "In r²SCAN+rVV10, a gap as narrow as this crystal's is often half the real one, or less."]}, "run_times": {"this_property": ["Our DFT code, r²SCAN+rVV10 single point with Bader charges (5 atoms, 288 k-points): 19 s on 4 vCPUs (Intel Xeon)."]}}